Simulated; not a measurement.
{"material": "amorphous Hf₇₇Si₂₃ oxide", "family": "amorphous high-κ oxides", "design": {"base": "Hf", "second": "Si", "second_percent": 23, "third": null, "third_percent": 0, "fourth": null, "fourth_percent": 0, "nitrogen": 0}, "nominal_atomic_percent": {"Hf": 25.67, "O": 66.67, "Si": 7.67}, "method": "One cell of this glass, which learned potentials quenched from the melt and DFT then relaxed. One cell's values scatter about the glass's. Springs kept the hot anions from pairing. So fast a quench leaves more disorder than a real glass has, and the composition may really crystallise or unmix. VASP then calculated the cells in r²SCAN+rVV10 at one k-point, without spin. A cell counts as relaxed if no force is over 0.15 eV/Å. A learned potential proposes how the ions follow a strain or a field, and directions in which it slides are pinned. That can leave one cell's modulus a fifth too high. The moduli are Voigt's averages, an upper bound. Neighbours are counted within 1.32 times the cation's usual distance to its three nearest anions, and their means are over the cations. The mean bond length averages each kind of bond's median. The formation energy is from the elements' crystals and molecules, whose runs had their own cutoff and k-meshes, with no correction. The electrons' responses are plain r²SCAN's. The spectrum is of independent electrons on a finer mesh, with the empty bands raised by HSE06's shift. Tauc's line is fitted where α is 30,000 to 200,000 per cm, and no gap is given where it ends well below the cells' lowest transitions. The index is at 633 nm, from ε∞ in a finite field, with that spectrum's dispersion.", "check_against_measurements": {"summary": "Against measurements on dense films and bulk glasses of oxides and oxynitrides, this method's mean error, and its root-mean-square error in a change, were: density 1% low and 5% (45 cases); Young's modulus 18% low and 21% (29 cases); index 1% high and 3% (34 cases); dielectric constant κ 3% low and 37% (76 cases); Tauc gap 13% low and 23% (31 cases, and 1 with no value). Over amorphous materials of all sorts, they were 1% high and 2% for 50 bond lengths, and 1% high and 13% for 53 coordination numbers. No formation energy or thermal conductivity was compared.", "properties": {"density": {"bar": "met", "least_change_taken_as_resolved": "12%"}, "Young's modulus": {"bar": "missed, with an error in a change of 21% (23% among films), against a bar of 11% and 64% for predicting no change", "least_change_taken_as_resolved": "26%"}, "refractive index": {"bar": "missed, with an error in a change of 4.1% among films, against a bar of 3.5% and 19% for predicting no change", "least_change_taken_as_resolved": "7%"}, "dielectric constant κ": {"bar": "missed, with an error in a change of 37% (45% among films), against a bar of 15% and 90% for predicting no change", "least_change_taken_as_resolved": "57%"}, "Tauc gap": {"bar": "missed, with an error in a change of 23%, against a bar of 9% and 39% for predicting no change", "least_change_taken_as_resolved": "26%"}, "mean bond length": {"bar": "missed, with an error in a change of 2.7% among films, against a bar of 2% and 22% for predicting no change", "least_change_taken_as_resolved": "4%"}, "mean coordination number": {"bar": "missed, with an error in a change of 13% (15% among films), against a bar of 10% and 69% for predicting no change", "least_change_taken_as_resolved": "17%"}}}, "atoms_in_the_cell": {"Hf": 26, "O": 68, "Si": 8}, "density_g_per_cm3": 7.769, "youngs_modulus_gpa": 120.099, "mean_coordination": 6.0, "mean_bond_length_angstrom": 2.043, "formation_energy_ev_per_atom": -3.5, "static_dielectric_constant": 14.333, "refractive_index": 1.962, "tauc_gap_ev": 5.522, "bulk_modulus_gpa": 97.367, "shear_modulus_gpa": 46.391, "electronic_dielectric_constant": 3.748, "hse06_gap_between_levels_at_gamma_ev": 5.329, "failures": [], "structure_from_the_learned_potential": {"cubic_cell_side_angstrom": 10.925, "positions_angstrom": {"Hf": [[4.128, 9.156, 5.981], [2.226, 0.826, 2.757], [2.525, 4.201, 3.224], [10.749, 6.648, 10.013], [7.513, 10.344, 1.034], [9.314, 7.412, 2.219], [2.378, 5.436, 7.002], [8.526, 1.914, 6.33], [4.727, 6.151, 3.741], [5.414, 5.078, 9.554], [7.907, 9.317, 5.601], [9.941, 3.877, 3.393], [5.178, 2.639, 1.866], [9.291, 10.229, 9.255], [0.895, 9.158, 1.467], [4.326, 10.59, 10.778], [2.663, 6.736, 0.593], [4.347, 9.226, 2.713], [6.446, 7.435, 0.394], [2.07, 8.449, 8.53], [10.419, 1.054, 0.678], [0.743, 0.721, 7.811], [6.762, 2.065, 10.025], [8.16, 4.604, 0.566], [2.765, 3.278, 10.198], [8.13, 7.49, 8.418]], "O": [[2.096, 3.439, 6.752], [1.378, 6.487, 8.625], [1.36, 0.182, 0.981], [2.985, 2.826, 1.591], [4.296, 6.571, 10.532], [4.794, 3.184, 10.537], [2.612, 2.275, 4.267], [4.655, 4.238, 2.957], [9.38, 10.576, 4.78], [7.767, 7.151, 6.484], [6.5, 5.841, 4.555], [5.719, 4.491, 7.653], [7.738, 8.448, 1.682], [9.146, 2.194, 4.287], [8.775, 0.535, 2.228], [3.967, 8.009, 4.33], [7.317, 3.996, 9.737], [7.026, 2.997, 1.153], [9.115, 5.264, 5.27], [2.956, 8.601, 1.32], [0.132, 1.157, 2.948], [9.412, 5.875, 8.095], [7.6, 9.307, 10.076], [9.713, 3.437, 6.928], [0.831, 9.736, 7.701], [3.355, 4.613, 8.834], [3.158, 7.602, 7.011], [5.989, 8.958, 6.109], [1.652, 4.928, 10.924], [8.893, 5.372, 2.554], [5.313, 7.397, 2.265], [3.455, 9.454, 9.469], [0.732, 1.374, 5.907], [0.838, 2.626, 10.895], [4.672, 2.173, 6.957], [8.43, 0.931, 10.45], [1.347, 8.118, 10.441], [5.744, 1.786, 3.512], [2.891, 6.01, 2.417], [9.904, 8.238, 9.186], [8.378, 9.367, 7.513], [5.481, 9.278, 0.671], [6.373, 10.176, 3.002], [7.09, 2.068, 7.948], [2.615, 1.653, 8.802], [6.439, 6.864, 9.242], [0.128, 7.006, 1.142], [6.988, 3.113, 5.741], [6.311, 5.459, 0.648], [9.589, 0.696, 7.606], [10.923, 0.571, 9.664], [3.928, 0.327, 1.764], [6.018, 0.81, 0.548], [3.403, 10.769, 7.094], [8.543, 6.676, 0.075], [2.158, 9.896, 3.224], [9.949, 9.942, 0.473], [0.49, 5.567, 6.434], [0.696, 3.765, 4.533], [10.538, 8.782, 2.885], [10.116, 4.744, 10.591], [8.434, 7.686, 4.217], [3.178, 5.282, 4.993], [4.459, 10.61, 4.482], [9.754, 3.097, 1.406], [5.036, 0.804, 9.164], [7.019, 0.334, 5.388], [0.671, 4.375, 2.214]], "Si": [[3.969, 1.098, 7.938], [6.053, 3.06, 7.027], [5.94, 0.35, 4.156], [9.61, 0.722, 3.616], [1.53, 2.682, 5.465], [0.277, 4.007, 0.642], [7.898, 6.382, 5.068], [9.94, 5.031, 6.774]]}}, "structure_relaxed_by_dft": {"cubic_cell_side_angstrom": 10.836, "positions_angstrom": {"Hf": [[4.001, 9.123, 5.958], [2.256, 0.802, 2.798], [2.485, 4.174, 3.211], [10.628, 6.564, 9.964], [7.434, 10.249, 0.996], [9.247, 7.441, 2.364], [2.381, 5.379, 6.963], [8.546, 1.843, 6.246], [4.681, 6.09, 3.718], [5.375, 5.025, 9.422], [7.772, 9.248, 5.64], [9.809, 3.904, 3.399], [5.14, 2.587, 1.811], [9.293, 10.144, 9.15], [0.889, 9.094, 1.473], [4.195, 10.494, 10.676], [2.67, 6.7, 0.63], [4.333, 9.156, 2.695], [6.338, 7.377, 0.319], [1.944, 8.322, 8.459], [10.383, 1.037, 0.66], [0.853, 0.689, 7.709], [6.731, 2.012, 9.896], [8.078, 4.565, 0.535], [2.742, 3.263, 10.154], [8.071, 7.418, 8.457]], "O": [[2.012, 3.35, 6.773], [1.338, 6.353, 8.571], [1.453, 0.18, 0.961], [2.925, 2.788, 1.595], [4.267, 6.504, 10.454], [4.761, 3.128, 10.455], [2.605, 2.269, 4.277], [4.596, 4.218, 2.875], [9.256, 10.548, 4.836], [7.612, 7.081, 6.509], [6.45, 5.764, 4.512], [5.688, 4.468, 7.518], [7.694, 8.316, 1.608], [9.099, 2.176, 4.194], [8.702, 0.476, 2.208], [3.987, 7.952, 4.333], [7.252, 3.951, 9.604], [6.996, 2.938, 1.101], [9.053, 5.247, 5.22], [2.989, 8.62, 1.224], [0.163, 1.044, 2.897], [9.364, 5.825, 8.018], [7.568, 9.208, 9.98], [9.703, 3.397, 6.842], [0.79, 9.615, 7.539], [3.35, 4.572, 8.766], [3.081, 7.525, 6.958], [5.852, 8.975, 6.208], [1.632, 4.923, 0.046], [8.778, 5.38, 2.477], [5.238, 7.318, 2.214], [3.362, 9.393, 9.299], [0.649, 1.326, 5.798], [0.837, 2.606, 10.816], [4.666, 2.168, 6.853], [8.405, 0.902, 10.371], [1.352, 7.984, 10.407], [5.736, 1.803, 3.482], [2.809, 6.028, 2.483], [9.935, 8.194, 9.081], [8.324, 9.286, 7.493], [5.433, 9.22, 0.632], [6.324, 10.074, 3.003], [7.075, 2.034, 7.839], [2.637, 1.662, 8.801], [6.274, 6.846, 9.101], [0.034, 7.005, 1.199], [7.033, 3.095, 5.64], [6.257, 5.411, 0.625], [9.572, 0.698, 7.575], [0.113, 0.524, 9.573], [3.951, 0.361, 1.789], [5.945, 0.788, 0.507], [3.195, 10.816, 6.984], [8.423, 6.589, 10.562], [2.184, 9.76, 3.22], [9.942, 9.842, 0.482], [0.524, 5.55, 6.318], [0.67, 3.725, 4.497], [10.458, 8.835, 2.964], [10.023, 4.672, 10.513], [8.332, 7.658, 4.269], [3.179, 5.196, 4.984], [4.384, 10.569, 4.451], [9.694, 3.048, 1.433], [5.013, 0.736, 9.04], [6.928, 0.348, 5.389], [0.629, 4.408, 2.231]], "Si": [[3.94, 1.133, 7.854], [6.066, 3.038, 6.902], [5.883, 0.371, 4.139], [9.545, 0.676, 3.584], [1.475, 2.646, 5.441], [0.261, 3.969, 0.68], [7.798, 6.33, 5.104], [9.906, 4.995, 6.713]]}}, "run_times": ["melt and quench on the learned potential PET-MAD-S 1.6 (with VASP's single points, to correct its pressure), 6 runs (99 to 102 atoms): 5,504 to 9,120 s each on 4 vCPUs (AMD EPYC, Intel Xeon).", "r²SCAN+rVV10 relaxation in VASP, 6 runs (99 to 102 atoms): 372 to 850 s each on 16 vCPUs (AMD EPYC).", "r²SCAN response to a field in VASP, 4 runs (99 to 102 atoms): 1,213 to 2,368 s each on 16 vCPUs (AMD EPYC, Intel Xeon).", "r²SCAN+rVV10 force constants in VASP, 4 runs (99 to 102 atoms): 587 to 703 s each on 16 vCPUs (AMD EPYC, Intel Xeon).", "r²SCAN+rVV10 elastic constants in VASP, 6 runs (99 to 102 atoms): 792 to 1,336 s each on 16 vCPUs (AMD EPYC, Intel Xeon).", "HSE06 levels in VASP, 4 runs (99 to 102 atoms): 244 to 331 s each on 16 vCPUs (AMD EPYC, Intel Xeon).", "r²SCAN optical spectrum in VASP, 4 runs (99 to 102 atoms): 431 to 1,361 s each on 16 vCPUs (AMD EPYC, Intel Xeon)."]}